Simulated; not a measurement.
{"material": "amorphous SiO₂/largely crystalline HfO₂ with an oxide layer of 75% Ti and 25% Li", "family": "dipole layers between amorphous silica and largely crystalline hafnia", "design": {"dopant": "Li", "codopant": "Ti", "share": 75}, "added_cations_1e14_per_cm2": {"Li": 1.81, "Ti": 5.44}, "method": "Learned potentials made this structure. NEP89 quenched the two films, and PET-MAD relaxed them, and then, with every mass set to 25 u, melted the middle of the stack at 5000 K, held it at 3200 K for 4.5 ps, cooled it to 1400 K in 9 ps and then to 100 K, and relaxed it. r²SCAN at 500 eV (PAW, Γ point, dipole correction) then relaxed it for up to 12 steps, towards 0.12 eV/Å. Atoms tagged 0 stayed where the potentials put them, and those tagged 2 moved as one body. The undoped stacks' and crystalline oxides' values were calculated beforehand in the DFT code, with the same PAW files. A threshold shift is the vacuum step of a blank, which is the same stack with a layer of HfO₂, less this stack's.", "check_against_measurements": "This method missed its check: for six elements, differences between mean shifts were 0.32 V off, where 0.25 was allowed and predicting no change gives 0.44. That supports a large change's direction, and not its size. The other quantities are unchecked. No measured shift was compared for Li. Measured with Ti alone, in other stacks: about +0.25 V for 1 nm of its oxide (Maeng et al., Applied Physics Letters 96, 082905, 2010).", "limits": "There is no silicon channel, gate metal or fixed charge, and the layer was put at the interface by hand. The potentials have no explicit long-range electrostatics. PET-MAD's energies favour large dipoles more than r²SCAN's do, so it probably exaggerates differences between layers. The slab's free faces can set its gap. The melt's height is fixed by an assumed volume for each oxide, which the added thickness mostly repeats.", "note": "This is one small glass. Its step scatters from glass to glass by 0.6 to 1.2 V, depending on the layer, so only the mean of many is a prediction. A state's shares are as the DFT code divides it among the atoms, and another division would give other shares.", "zero_of_the_shifts": "The blank only adds HfO₂ to HfO₂, which should shift nothing, yet its vacuum step lies 0.26 ± 0.05 V from that of the stack with no layer, for an unknown cause. So the zero of these shifts is unsure by about that much, and those from the blank were mostly more negative than the measured ones.", "threshold_shift_of_all_cells_V": {"mean": -0.454, "standard_error": 0.077, "cells": 128, "mean_from_the_stack_with_no_layer": -0.189}, "r2SCAN": {"vacuum_step_hafnia_less_silica_eV": 0.01, "slab_gap_eV": 3.129, "highest_filled_state_shares": {"O": 0.95, "Si": 0.0, "Hf": 0.05, "Li": 0.0, "Ti": 0.0}, "lowest_empty_state_shares": {"O": 0.22, "Si": 0.02, "Hf": 0.0, "Li": 0.0, "Ti": 0.76}, "threshold_shift_V": -1.654, "largest_force_left_eV_per_angstrom": 0.059, "dopants": {"Li": {"effective_coordination_number": 2.78, "oxygen_bond_angstrom": 1.904, "share_of_its_oxygens_on_Si": 0.57, "share_of_its_oxygens_on_Hf": 0.0}, "Ti": {"effective_coordination_number": 3.96, "oxygen_bond_angstrom": 1.838, "share_of_its_oxygens_on_Si": 0.37, "share_of_its_oxygens_on_Hf": 0.32}}, "Si_O_Si_bridges": 43, "oxygens_on_one_Si": 9, "O_O_bonds": 0}, "structure_from_the_learned_potentials": {"cell_angstrom": [10.5, 10.5, 29.0], "elements": "O O O O O O Si Si Si O O O Si O Si Si Si Si O O O O O Si O O O Si O O Si O O O Si O O O Si O O Si O O O O O Si Si O Si O O O O O Si O O Si O Si O Si Si Si O O Si O O O O Hf Hf O Hf Hf O O Hf O O O Hf O O O O O O O Hf O Hf O O O O O Hf Hf O O O Hf Hf Hf O Hf O Hf O O O Hf O Hf O O O O O Hf O O O O O Hf O O Hf O Hf O O O Hf O O Hf Hf O Li O O Ti O O O Ti Ti O O O Ti O O O O O Ti Li Ti", "tags": "110011000000110100011000011101011011011011000001000010111000010101010111122221121222212121222121212221222112111121121212212111122212111111112212111111111111111111111", "positions_angstrom": [[0.051, 5.431, 12.778], [2.729, 5.177, 12.939], [2.245, 6.961, 6.174], [9.739, 0.756, 5.388], [0.419, 1.233, 11.117], [6.463, 10.044, 10.584], [4.377, 3.445, 6.956], [8.325, 4.834, 6.736], [2.793, 5.748, 7.103], [3.972, 4.904, 6.323], [1.731, 2.239, 9.026], [9.006, 8.667, 5.715], [3.648, 0.816, 11.897], [2.629, 10.331, 12.704], [6.05, 4.673, 8.964], [7.59, 0.177, 11.533], [5.438, 9.182, 6.792], [8.047, 7.608, 6.513], [8.058, 1.578, 7.158], [2.801, 2.219, 11.526], [3.751, 7.616, 10.902], [2.16, 9.079, 7.925], [0.265, 2.458, 6.964], [9.608, 6.411, 8.747], [4.755, 3.789, 8.516], [7.023, 3.914, 9.96], [1.238, 6.261, 14.925], [10.473, 10.185, 11.213], [3.973, 8.956, 6.117], [8.575, 4.132, 11.979], [6.451, 1.424, 7.036], [7.59, 1.794, 11.39], [1.026, 3.706, 14.507], [10.213, 9.863, 7.595], [9.973, 4.788, 11.395], [0.607, 3.779, 10.837], [1.187, 9.284, 5.517], [5.624, 6.119, 9.584], [0.734, 2.288, 15.291], [9.506, 5.06, 7.849], [9.579, 5.928, 10.301], [1.332, 5.1, 13.79], [5.422, 9.258, 8.435], [1.712, 4.614, 7.574], [3.032, 2.526, 6.842], [6.487, 8.022, 6.386], [5.645, 2.652, 6.324], [4.247, 6.924, 9.644], [9.346, 2.083, 6.298], [3.34, 6.514, 8.415], [2.411, 8.58, 6.389], [6.914, 4.845, 7.583], [1.484, 9.321, 15.031], [8.411, 7.38, 8.121], [0.76, 9.388, 10.066], [7.409, 10.209, 13.032], [1.43, 2.376, 10.628], [0.404, 7.352, 8.518], [8.251, 6.157, 5.799], [1.647, 2.975, 7.597], [6.047, 0.08, 6.232], [1.318, 10.223, 13.693], [5.942, 1.275, 8.569], [7.211, 3.338, 11.458], [10.173, 9.781, 5.974], [5.412, 0.028, 9.501], [8.738, 3.546, 5.814], [4.064, 0.334, 10.357], [0.667, 8.96, 8.539], [0.771, 1.173, 14.098], [8.927, 10.088, 10.857], [0.232, 9.551, 12.673], [3.654, 4.512, 18.048], [2.02, 4.464, 22.08], [9.017, 4.458, 22.086], [0.268, 0.322, 21.788], [0.273, 7.047, 23.181], [7.128, 7.951, 19.396], [5.476, 9.386, 19.885], [7.271, 5.573, 21.801], [9.038, 0.188, 18.368], [7.271, 0.324, 21.795], [5.522, 5.904, 23.612], [0.252, 3.044, 21.597], [3.769, 1.794, 23.181], [9.051, 9.456, 19.946], [2.018, 0.654, 23.598], [5.545, 3.31, 16.808], [5.517, 3.092, 23.566], [0.254, 9.467, 17.927], [2.028, 8.347, 23.544], [3.787, 8.296, 21.593], [0.264, 1.796, 23.18], [0.3, 4.211, 18.044], [3.778, 7.05, 23.181], [5.335, 6.023, 13.501], [9.024, 8.345, 23.558], [7.398, 6.494, 17.945], [2.024, 5.908, 23.604], [2.012, 3.094, 23.547], [5.523, 9.709, 22.076], [0.247, 8.12, 19.446], [9.02, 0.649, 23.606], [3.773, 0.324, 21.786], [5.528, 8.346, 23.556], [7.29, 2.737, 19.474], [5.55, 0.223, 18.126], [5.523, 4.458, 22.089], [3.751, 9.615, 17.945], [3.814, 2.992, 19.486], [2.016, 4.216, 19.979], [5.749, 5.179, 17.82], [5.515, 0.649, 23.604], [8.977, 1.643, 19.821], [0.167, 6.702, 17.916], [7.267, 1.796, 23.188], [5.576, 1.611, 19.623], [9.019, 9.708, 22.079], [5.627, 4.174, 19.818], [9.026, 5.902, 23.61], [3.777, 3.045, 21.6], [2.034, 6.94, 19.75], [3.775, 5.571, 21.796], [1.981, 0.396, 18.221], [4.914, 0.931, 12.888], [5.257, 6.896, 19.155], [3.774, 1.622, 17.964], [9.011, 3.092, 23.564], [7.265, 3.042, 21.603], [2.021, 9.713, 22.073], [0.191, 1.384, 18.092], [0.27, 5.57, 21.795], [3.704, 8.177, 19.376], [9.043, 4.198, 19.999], [0.269, 2.812, 19.521], [8.99, 6.967, 19.811], [5.293, 6.337, 16.285], [7.253, 9.412, 18.015], [1.888, 5.53, 18.324], [1.982, 9.518, 19.876], [0.267, 8.295, 21.595], [7.276, 7.049, 23.188], [9.092, 5.492, 18.423], [7.277, 8.294, 21.598], [8.769, 4.863, 13.812], [2.068, 1.735, 19.72], [2.743, 7.196, 17.278], [5.28, 7.33, 14.845], [7.855, 4.339, 15.217], [4.084, 3.391, 14.592], [7.415, 1.4, 17.767], [2.125, 7.686, 15.632], [6.108, 0.283, 14.231], [9.713, 2.355, 15.876], [2.035, 1.93, 16.241], [4.999, 0.74, 15.972], [4.152, 2.326, 16.172], [5.987, 8.986, 14.846], [5.844, 3.654, 12.234], [7.662, 3.996, 17.878], [7.136, 1.619, 14.86], [3.505, 7.687, 14.497], [4.505, 4.436, 13.258], [3.374, 7.106, 12.625], [7.862, 2.851, 16.037]]}, "structure_after_r2SCAN": {"cell_angstrom": [10.5, 10.5, 29.0], "elements": "O O O O O O Si Si Si O O O Si O Si Si Si Si O O O O O Si O O O Si O O Si O O O Si O O O Si O O Si O O O O O Si Si O Si O O O O O Si O O Si O Si O Si Si Si O O Si O O O O Hf Hf O Hf Hf O O Hf O O O Hf O O O O O O O Hf O Hf O O O O O Hf Hf O O O Hf Hf Hf O Hf O Hf O O O Hf O Hf O O O O O Hf O O O O O Hf O O Hf O Hf O O O Hf O O Hf Hf O Li O O Ti O O O Ti Ti O O O Ti O O O O O Ti Li Ti", "tags": "110011000000110100011000011101011011011011000001000010111000010101010111122221121222212121222121212221222112111121121212212111122212111111112212111111111111111111111", "positions_angstrom": [[0.176, 5.636, 12.685], [2.876, 5.511, 12.763], [2.245, 6.961, 6.174], [9.739, 0.756, 5.388], [0.465, 1.318, 11.105], [6.502, 10.1, 10.599], [4.377, 3.445, 6.956], [8.325, 4.834, 6.736], [2.793, 5.748, 7.103], [3.972, 4.904, 6.323], [1.731, 2.239, 9.026], [9.006, 8.667, 5.715], [3.711, 0.995, 11.88], [2.693, 10.546, 12.717], [6.05, 4.673, 8.964], [7.622, 0.3, 11.526], [5.438, 9.182, 6.792], [8.047, 7.608, 6.513], [8.058, 1.578, 7.158], [2.858, 2.368, 11.468], [3.844, 7.859, 10.764], [2.16, 9.079, 7.925], [0.265, 2.458, 6.964], [9.608, 6.411, 8.747], [4.755, 3.789, 8.516], [7.082, 3.985, 9.949], [1.413, 6.489, 14.821], [10.503, 10.277, 11.197], [3.973, 8.956, 6.117], [8.692, 4.209, 11.987], [6.451, 1.424, 7.036], [7.592, 1.913, 11.352], [1.266, 3.921, 14.286], [10.213, 9.863, 7.595], [10.062, 4.88, 11.382], [0.681, 3.881, 10.793], [1.187, 9.284, 5.517], [5.607, 6.117, 9.577], [0.839, 2.594, 15.149], [9.506, 5.06, 7.849], [9.576, 5.98, 10.293], [1.512, 5.364, 13.659], [5.422, 9.258, 8.435], [1.712, 4.614, 7.574], [3.032, 2.526, 6.842], [6.487, 8.022, 6.386], [5.645, 2.652, 6.324], [4.279, 6.998, 9.594], [9.346, 2.083, 6.298], [3.34, 6.514, 8.415], [2.411, 8.58, 6.389], [6.914, 4.845, 7.583], [1.526, 9.621, 15.026], [8.411, 7.38, 8.121], [0.75, 9.427, 10.055], [7.479, 10.408, 13.048], [1.469, 2.46, 10.618], [0.404, 7.352, 8.518], [8.251, 6.157, 5.799], [1.647, 2.975, 7.597], [6.047, 0.08, 6.232], [1.352, 10.465, 13.663], [5.942, 1.275, 8.569], [7.295, 3.472, 11.473], [10.173, 9.781, 5.974], [5.428, 0.036, 9.519], [8.738, 3.546, 5.814], [4.102, 0.408, 10.372], [0.667, 8.96, 8.539], [0.767, 1.416, 14.016], [8.955, 10.204, 10.849], [0.304, 9.697, 12.668], [3.802, 5.006, 17.908], [2.16, 5.008, 21.944], [9.157, 5.002, 21.95], [0.408, 0.866, 21.653], [0.414, 7.591, 23.046], [7.278, 8.484, 19.27], [5.624, 9.917, 19.759], [7.412, 6.117, 21.666], [9.178, 0.722, 18.249], [7.412, 0.868, 21.659], [5.663, 6.448, 23.477], [0.393, 3.588, 21.462], [3.91, 2.338, 23.045], [9.184, 9.981, 19.81], [2.158, 1.198, 23.462], [5.717, 3.771, 16.701], [5.657, 3.636, 23.43], [0.384, 10.01, 17.804], [2.169, 8.891, 23.409], [3.928, 8.84, 21.457], [0.405, 2.34, 23.044], [0.453, 4.741, 17.91], [3.918, 7.594, 23.045], [5.45, 6.503, 13.292], [9.164, 8.889, 23.422], [7.531, 7.023, 17.813], [2.164, 6.452, 23.468], [2.152, 3.638, 23.412], [5.664, 10.253, 21.941], [0.399, 8.659, 19.313], [9.16, 1.193, 23.47], [3.913, 0.868, 21.651], [5.668, 8.89, 23.42], [7.437, 3.274, 19.343], [5.695, 0.73, 18.025], [5.663, 5.002, 21.953], [3.89, 10.143, 17.836], [3.949, 3.512, 19.362], [2.159, 4.747, 19.847], [5.91, 5.694, 17.716], [5.655, 1.193, 23.468], [9.104, 2.171, 19.702], [0.333, 7.243, 17.772], [7.408, 2.34, 23.052], [5.717, 2.147, 19.489], [9.159, 10.252, 21.943], [5.777, 4.71, 19.675], [9.167, 6.446, 23.474], [3.918, 3.589, 21.464], [2.188, 7.472, 19.609], [3.916, 6.115, 21.66], [2.101, 0.926, 18.055], [4.988, 1.201, 12.837], [5.393, 7.432, 19.003], [3.914, 2.153, 17.832], [9.151, 3.636, 23.428], [7.406, 3.586, 21.467], [2.162, 10.257, 21.937], [0.31, 1.931, 17.972], [0.41, 6.114, 21.66], [3.847, 8.719, 19.275], [9.177, 4.737, 19.852], [0.403, 3.346, 19.392], [9.142, 7.497, 19.663], [5.408, 6.714, 16.094], [7.391, 9.938, 17.892], [2.043, 6.042, 18.209], [2.114, 10.045, 19.742], [0.408, 8.839, 21.46], [7.416, 7.593, 23.052], [9.244, 6.035, 18.28], [7.418, 8.838, 21.462], [8.927, 5.239, 13.729], [2.208, 2.272, 19.556], [2.925, 7.644, 17.118], [5.382, 7.757, 14.708], [7.901, 4.775, 15.066], [4.18, 3.938, 14.558], [7.557, 1.931, 17.627], [2.238, 7.995, 15.506], [6.213, 0.663, 14.208], [9.827, 2.816, 15.717], [2.124, 2.217, 16.108], [5.148, 1.207, 15.877], [4.33, 2.81, 16.084], [6.055, 9.408, 14.911], [5.973, 3.925, 12.255], [7.816, 4.523, 17.728], [7.256, 2.053, 14.704], [3.603, 8.082, 14.342], [4.67, 4.872, 13.179], [3.546, 7.434, 12.516], [7.967, 3.299, 15.911]]}, "run_times": ["melt and quench of 2 cells with the learned potential PET-MAD, 64 runs (165 atoms): 2,270 to 5,485 s each on 4 vCPUs (AMD EPYC, Intel Xeon).", "r²SCAN relaxation, 128 runs (165 atoms): 124 to 843 s each on 16 vCPUs (AMD EPYC, Intel Xeon).", "HSE06 single point, 4 runs (165 atoms): 485 to 1,230 s each on 16 vCPUs (AMD EPYC, Intel Xeon)."]}